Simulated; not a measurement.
{"formula": "EuSn3I8", "space_group": "R-3m", "property": "electric field gradients and quadrupole couplings", "method": {"name": "r²SCAN+rVV10", "program": "dft", "known_error": "In our tests on 74 crystals, none a known magnet or with a U, 83 quadrupole couplings lay typically 10% from the measured ones, but small ones can be far off, and in four salts with nearly degenerate d orbitals Fe's Mössbauer splittings were mostly 1.6 to 3 times too large."}, "notes": ["The gradients are for atoms at rest. Vzz is the tensor's principal value of largest size. A coupling is the size of eQVzz/h, for the isotope's tabulated quadrupole moment Q (Stone, IAEA, INDC(NDS)-0833, 2021). A site's number counts its element's sites in the structure's order.", "Spin–orbit coupling is left out, which can move the gradients at and beside Eu, Sn and I. In our tests it moved some heavy elements' by next to nothing, and Bi's in Bi₂Se₃ by over half.", "We haven't compared a gradient at Eu with measurement, so the known error doesn't cover it.", "The gradients are those of the magnetic state, whose order, uneven filling of the orbitals or slight distortion can give a site a gradient or an asymmetry that the structure's symmetry forbids. Where it makes a site's atoms differ, the largest is given. An NQR line leaves out the hyperfine field of that order, which would split it.", "The remaining notes are on the crystal's structure and ground state.", "r²SCAN can make the volume of a compound of divalent Eu 5% too small.", "r²SCAN puts europium's filled 4f states too high, so the real gap may be much wider than r²SCAN's.", "The ground state's two gaps alone don't show whether spin–orbit coupling has inverted the bands.", "With spin–orbit coupling a gap in r²SCAN+rVV10 is usually too narrow, unless the bands are inverted, so it needn't be nearer the real one than the gap without.", "r²SCAN+rVV10 can choose the wrong magnetic order, or give one to a crystal that really has none."], "caution": "The crystal's structure or ground state is in some doubt; see the notes after the results.", "structure": {"cell": {"a": 4.514, "c": 84.351}, "sites": [["Eu", "3a", 0, 0, 0], ["Sn", "3b", 0, 0, 0.5], ["Sn", "6c", 0, 0, 0.0838], ["I", "6c", 0, 0, 0.1885], ["I", "6c", 0, 0, 0.2713], ["I", "6c", 0, 0, 0.3557], ["I", "6c", 0, 0, 0.4389]], "relaxed_in": "r²SCAN+rVV10", "starting_structure": "a calculated one, made by putting other elements into a structure from the Materials Project or the Crystallography Open Database and relaxing it with the learned potential PET-OMat"}, "values": {"sites": {"Eu": {"Vzz_1e21_V_per_m2": -0.68, "asymmetry": 0.0, "isotope": "151Eu", "quadrupole_coupling_size_MHz": 14.8, "highest_NQR_line_MHz": 4.43}, "Sn1": {"Vzz_1e21_V_per_m2": 0.91, "asymmetry": 0.0}, "Sn2": {"Vzz_1e21_V_per_m2": 0.88, "asymmetry": 0.0}, "I1": {"Vzz_1e21_V_per_m2": 0.89, "asymmetry": 0.0, "Vzz_axis": "along c", "isotope": "127I", "quadrupole_coupling_size_MHz": 14.8, "highest_NQR_line_MHz": 4.45}, "I2": {"Vzz_1e21_V_per_m2": 0.61, "asymmetry": 0.0, "Vzz_axis": "along c", "isotope": "127I", "quadrupole_coupling_size_MHz": 10.2, "highest_NQR_line_MHz": 3.07}, "I3": {"Vzz_1e21_V_per_m2": 1.17, "asymmetry": 0.0, "Vzz_axis": "along c", "isotope": "127I", "quadrupole_coupling_size_MHz": 19.4, "highest_NQR_line_MHz": 5.83}, "I4": {"Vzz_1e21_V_per_m2": 0.78, "asymmetry": 0.0, "Vzz_axis": "along c", "isotope": "127I", "quadrupole_coupling_size_MHz": 13.1, "highest_NQR_line_MHz": 3.92}}}, "ground_state": {"method": "r²SCAN+rVV10", "program": "dft", "energy_above_hull_meV_per_atom": 5, "magnetic_order": "ferromagnetic", "kind_of_order_is_decided_in_this_method": false}, "notes_on_the_results": {"notes": ["By Löwdin's projections, I1's p orbital along the axis of Vzz holds 1.75 electrons, and the two across it 1.74 each on average; I3's p orbital along the axis of Vzz holds 1.77 electrons, and the two across it 1.76 each on average; I4's p orbital along the axis of Vzz holds 1.75 electrons, and the two across it 1.74 each on average. These counts move charge from anions to cations, so they compare only between sites with like neighbours, and to about 0.03 electron. In our tests an imbalance of under 0.2 electron followed the gradient poorly.", "The remaining notes are on the crystal's structure and ground state.", "The magnetic order is undecided, since the lowest states are too close to rank with confidence."]}, "run_times": {"this_property": ["r²SCAN+rVV10 single point with electric field gradients (12 atoms, 128 k-points, spin-polarised): 76 s on 16 vCPUs (Intel Xeon).", "r²SCAN+rVV10 single point (12 atoms, 128 k-points, spin-polarised): 62 s on 16 vCPUs (Intel Xeon).", "Together these used 37 vCPU-minutes."]}}